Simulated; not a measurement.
{"formula": "Na2Np2O7", "space_group": "C2/m", "property": "magnetic ordering temperature, exchange couplings and magnons", "method": {"name": "r²SCAN+U (U = 1 eV on Np) fit to collinear orders' energies, with a classical Monte Carlo", "program": "The DFT code and UppASD 6.0.2", "known_error": "Our tests had too few crystals with such spins to give its error."}, "notes": ["These values belong to the calculated collinear order, which may well not be the real one, and another order would have others.", "The couplings are from the energies of collinear orders, with the relaxed crystal held. 26 runs were made, in cells of up to 44 atoms. The k-meshes have 16 to 30 points.", "The Curie–Weiss temperature is much rougher than an ordering temperature, and can have the wrong sign where couplings compete.", "With the same couplings, quantum spins S would have mean-field and Curie–Weiss temperatures (S + 1)/S times as large as these classical ones.", "With a U the couplings and magnons may still be too strong. Classical spins order too low, which can hide that in the temperature.", "An element's sites are numbered as they come in the structure.", "The remaining notes are on the crystal's structure and ground state.", "The ground state's moments on neptunium are the spins alone, without the orbital moments that spin–orbit coupling brings. The real moments on neptunium, and their order, may be quite different, or they may vanish.", "With spin–orbit coupling a gap in r²SCAN+U is usually too narrow, so it needn't be nearer the real one than the gap without.", "r²SCAN+U can choose the wrong magnetic order, or give one to a crystal that really has none."], "caution": "Some of these results are doubtful; see the notes after them.", "structure": {"cell": {"a": 12.628, "b": 7.764, "c": 6.874, "beta": 111.75}, "sites": [["Na", "2a", 0, 0, 0], ["Na", "2b", 0, 0.5, 0], ["Na", "4h", 0, 0.2483, 0.5], ["Np", "4e", 0.25, 0.25, 0], ["Np", "4i", 0.2588, 0, 0.5398], ["O", "4i", 0.1048, 0, 0.4483], ["O", "4i", 0.2891, 0, 0.9053], ["O", "4i", 0.4144, 0, 0.6318], ["O", "8j", 0.0949, 0.2106, 0.8891], ["O", "8j", 0.2433, 0.2971, 0.6809]], "relaxed_in": "r²SCAN+U (U = 1 eV on Np)", "starting_structure": "a guess, made by putting other elements into another crystal's structure, and relaxing or resizing it with learned potentials"}, "values": {"curie_temperature_K": null}, "ground_state": {"method": "r²SCAN+U", "program": "dft", "energy_above_hull_meV_per_atom": 0, "magnetic_order": "ferrimagnetic"}, "notes_on_the_results": {"notes": ["Because of the f moments of Np, none of the figures below is given as a value.", "They are fitted to E = −Σ J e·e over pairs of unit vectors, so a positive J favours parallel spins. There are 16 couplings, out to 7.4 Å, which take in those of longer bonds. Of the couplings, 3 are too small to tell from none, and taken as none. The fit has no separate term for 2 bonds within that reach, the shortest at 7.41 Å, so their couplings are either missing or taken in by others. The fit misses the energies by 0.01 meV per spin, where those energies span 2.6 meV per spin. The spins are Np1 1.0 and Np2 1.0 μB, by the orders' net moments. Spin–orbit coupling is left out, and the functional describes the f moments of Np badly, so what follows may be far from the truth. One of the orders lies 0.59 meV per spin below the calculated order.", "The chief couplings in meV, each with the first atom's number of such neighbours and how their spins lie: Np1–Np2 +0.10 (2 at 3.75 Å, opposed), −1.02 (2 at 4.15 Å, opposed), −0.01 (2 at 6.14 Å, opposed), −0.03 (2 at 6.41 Å, opposed), −0.01 (2 at 6.65 Å, opposed), −0.05 (2 at 6.88 Å, opposed); Np1–Np1 −0.06 (2 at 3.88 Å, parallel), −0.01 (2 at 6.31 Å, parallel), −0.13 (2 at 6.87 Å, parallel); Np2–Np2 −0.24 (2 at 3.92 Å, parallel), −0.02 (1 at 6.32 Å, parallel), −0.02 (1 at 6.35 Å, parallel), −0.04 (2 at 6.87 Å, parallel).", "All of one atom's couplings add up to: Np1 +1.62, Np2 +1.44 meV. In such a sum each counts as positive where it favours this order. In the model, parallel spins lie 2.0 meV per spin above this order, with the structure held.", "Cooled in UppASD, the model ends in another collinear order, 0.58 meV per spin below this order. That gain is 43.3% of the cooled state's energy. In that state the Np1–Np2 pairs at 3.75 Å that are opposed in this order have a mean cosine of +1.00, and the Np2–Np2 pairs at 3.92 Å that are parallel in this order have a mean cosine of −1.00.", "In a classical Monte Carlo (UppASD) the cooled state orders at 5.4 K, against 10 K in mean field. That state isn't the collinear order that was calculated. In one direction its order has next to no stiffness, since its layers or chains are hardly coupled or since couplings cancel, and a lone layer or chain of such spins never quite orders. So the Monte Carlo's figure is only an estimate: the temperature at which the order spreads across the finite sample that was simulated, or across one of its layers. Whether and where the real crystal orders would depend on its anisotropy and on quantum fluctuations, which are left out. The Curie–Weiss temperature is −9.7 K for these classical spins.", "The remaining notes are on the crystal's structure and ground state.", "Its opposed Np moments are equal, as in an antiferromagnet, and it counts as ferrimagnetic only because no symmetry relates their sites."]}, "run_times": {"this_property": ["r²SCAN+U single point, 3 runs (22 atoms, 30 k-points, spin-polarised): 79 s to 3.2 min each on 4 vCPUs (Intel Xeon), summing to 6.4 min.", "r²SCAN+U single point, 23 runs (spin-polarised): from 24 s (44 atoms, 18 k-points) to 2.7 min (44 atoms, 16 k-points) on 16 vCPUs, summing to 31 min.", "UppASD, classical Heisenberg Monte Carlo temperature scan with the model's ground state (4 spins and 36 couplings per cell, supercells of some thousands of spins): 38 s on 16 vCPUs (AMD EPYC).", "Together these used 9.0 vCPU-hours."]}}